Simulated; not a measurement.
{"formula": "BiTh2N2", "space_group": "I4/mmm", "property": "plasma frequency and Fermi velocity", "method": {"name": "r²SCAN", "program": "The DFT code and BoltzTraP2 26.3.1", "known_error": "In our tests on 28 metals, its plasma frequencies missed the measured ones by 13% in the median and were mostly too high, most of all in the magnets Fe and FeSn, at 1.7 and 2.6 times the measured."}, "notes": ["BoltzTraP2 interpolated the bands from 525 irreducible k-points. The sums over the Fermi surface are at 300 K, without spin–orbit coupling. The plasma frequency is Drude's, unscreened. All electrons are taken to have one mean free path λ, which isn't calculated. Correlations that make electrons heavier are left out."], "values": {"plasma_frequency_eV": 4.01, "rms_fermi_velocity_1e5_m_per_s": 9.57, "resistivity_times_mean_free_path_1e-16_ohm_m2": 29.3, "lowest_plasma_frequency_eV": 0.31, "highest_plasma_frequency_eV": 4.91, "resistivity_times_mean_free_path_along_best_axis_1e-16_ohm_m2": 19.6, "resistivity_times_mean_free_path_along_worst_axis_1e-16_ohm_m2": null}, "structure": {"cell": {"a": 4.071, "c": 14.131}, "sites": [["Bi", "2a", 0, 0, 0], ["Th", "4e", 0, 0, 0.3313], ["N", "4d", 0, 0.5, 0.25]], "relaxed_in": "r²SCAN", "starting_structure": "a measured one from the Crystallography Open Database"}, "ground_state": {"method": "r²SCAN", "program": "dft", "energy_above_hull_meV_per_atom": 0, "magnetic_order": "none"}, "notes_on_the_results": {"notes": ["The plasma frequency is 4.91 eV in the ab plane and 0.31 along c, with a root mean square of 4.01.", "The resistivity times λ is 19.6 × 10⁻¹⁶ Ω m² in the ab plane and 4900 along c, with a harmonic mean of 29.3. A product of over 999 isn't given as a value, since it is only rough, and the k-mesh's noise can make it far too low."]}, "run_times": {"this_property": ["r²SCAN single point with band energies, 4 runs (5 atoms, 400 k-points): from 11 s (bands at 87 k-points) to 21 s (bands at 320 k-points) on 4 vCPUs (AMD EPYC), summing to 58 s.", "r²SCAN single point with band energies (5 atoms, 400 k-points, bands at 525 k-points): 6 s on 16 vCPUs (AMD EPYC).", "BoltzTraP2, band interpolation and Boltzmann transport, 3 runs (5 atoms, 2 bands): from 4 s (87 irreducible k-points) to 5 s (525 irreducible k-points) on 4 vCPUs, summing to 13 s.", "Together these used 6.3 vCPU-minutes."]}}